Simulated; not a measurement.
{"formula": "HfCl4", "space_group": "P2/c", "property": "orbital make-up of the electronic states", "method": {"name": "r²SCAN+rVV10, with Löwdin's projections of the states", "program": "our DFT code", "known_error": "In our tests on 61 crystals, our DFT code and VASP agreed within 0.05 eV on a centre and 1 point on a share nine times in ten, but another choice of orbitals often changes a share by 10 to 60% of itself, and typically moves a centre by 0.1 eV, or by 0.3 for an early metal's d and 0.7 for a metal's p."}, "notes": ["Our DFT code projects the states on free atoms' orbitals, made orthogonal by Löwdin's method, and our own script averages over energy, so counts and shares are approximate.", "A shell's centre is the mean energy of the middle 80% of its filled states, over all its element's atoms, and its marks are the means around their 10% and 90% points. Its count includes its share of the bonds, so a formally empty shell has one too.", "Energies are from the valence-band top, and states are counted down to −17 eV. A shell may have gaps between its marks, so its centre is a mean and needn't be a level. Weight in a distant band can pull a mark far out, and the centre too.", "The shares of the highest filled and the lowest empty state are means over any states that are degenerate with them. Those within 0.3 eV can differ, since a flatter band nearby can outweigh that state.", "The rest of the states lies in shells that aren't named, such as most elements' outer s, or in no orbital, as between the atoms. Most metals' empty p shells aren't projected on, so their neighbours' counts and shares take in part of that weight.", "These states are calculated without spin–orbit coupling, which would split Hf 5d.", "The remaining notes are on the crystal's structure and ground state.", "The gap of a halide in r²SCAN+rVV10 is typically 25 to 35% too narrow, by our tests."], "values": {"filled_shells": {"Hf 5d": {"electrons_per_atom": 2.4, "centre_eV": null, "lower_mark_eV": null, "upper_mark_eV": -1.0}, "Cl 3p": {"electrons_per_atom": 5.3, "centre_eV": -1.59, "lower_mark_eV": -3.3, "upper_mark_eV": -0.3}}, "shares_within_0.3_eV_of_the_valence_band_top_percent": {"Cl 3p": 98, "Hf 5d": 1, "the rest": 1}, "shares_within_0.3_eV_of_the_conduction_band_bottom_percent": {"Hf 5d": 73, "Cl 3p": 20, "the rest": 7}, "shares_of_the_highest_filled_state_percent": {"Cl 3p": 99, "the rest": 1}, "shares_of_the_lowest_empty_state_percent": {"Hf 5d": 73, "Cl 3p": 20, "the rest": 6}}, "structure": {"cell": {"a": 6.282, "b": 7.313, "c": 6.172, "beta": 108.92}, "sites": [["Hf", "2e", 0, 0.1646, 0.25], ["Cl", "4g", 0.2292, 0.1094, 0.9966], ["Cl", "4g", 0.2557, 0.3661, 0.4829]], "relaxed_in": "r²SCAN+rVV10", "starting_structure": "a measured one from the Crystallography Open Database"}, "ground_state": {"method": "r²SCAN+rVV10", "program": "our DFT code", "energy_above_hull_meV_per_atom": 0, "magnetic_order": "none"}, "notes_on_the_results": {"notes": ["Part of Hf 5d lies far down, among the s bands, which pull its lower mark down to −13.5 eV, and can pull its centre too, which comes out at −3.46 eV, so neither is given as a value."]}, "run_times": {"this_property": ["Our DFT code, r²SCAN+rVV10 single point with density of states (10 atoms, 100 k-points, 800-point k-mesh for the density of states): 26 s on 16 vCPUs (AMD EPYC)."]}}